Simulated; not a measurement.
{"formula": "Zn2TeS", "space_group": "Cm", "property": "point defect", "of": {"defect": "Al on Zn's site", "site": ["Zn", "2a", 0, 0, 0]}, "method": {"name": "HSE06 supercell at one k-point, with the atoms held where r²SCAN left them after a search in PBEsol, and corrected for its size", "program": "VASP 6.6.1, with our DFT code for the band gap and the permittivities, and pydefect 0.10.1 for the correction"}, "notes": ["Only the nearest neighbours are listed, so longer bonds may be left out.", "A shallow level's depth isn't the hybrid's own, since the model takes its mass and permittivity from the study in r²SCAN.", "The remaining notes are on the crystal's structure and ground state.", "The gap in r²SCAN is typically 20 to 30% too narrow, by our tests."], "caution": "Some of these results are doubtful; see the notes after them.", "values": {"host_band_gap_eV": 2.1, "stable_charges": [1, 0], "transition_levels": [{"charges": "+1/0", "above_valence_band_eV": 2.08, "below_conduction_band_eV": 0.02, "kind": "shallow donor"}]}, "structure": {"cell": {"a": 13.464, "b": 4.078, "c": 7.037, "beta": 100.39}, "sites": [["Zn", "2a", 0, 0, 0], ["Zn", "2a", 0.2278, 0, 0.748], ["Zn", "2a", 0.4718, 0, 0.4433], ["Zn", "2a", 0.7437, 0, 0.2031], ["Te", "2a", 0.4256, 0, 0.7915], ["Te", "2a", 0.6692, 0, 0.5256], ["S", "2a", 0.1784, 0, 0.0482], ["S", "2a", 0.921, 0, 0.275]], "relaxed_in": "r²SCAN", "starting_structure": "a calculated one from the Alexandria database"}, "ground_state": {"method": "r²SCAN", "program": "our DFT code", "energy_above_hull_meV_per_atom": 50, "magnetic_order": "none"}, "notes_on_the_results": {"notes": ["Charges from +1 to −1 were calculated, in a supercell of 48 atoms whose images lie 10.7 Å apart. There, at one mean-value k-point, away from Γ, VASP relaxed 14 defect structures with PBEsol, and then, with r²SCAN, the best at each charge that the defect held. A relaxation stops, often at its first step in the second functional, once it is predicted to gain under 4 meV more in the first or 8 meV in the second, and that gain is counted. One that runs out of steps may have up to 50 meV left. The size correction (after Kumagai and Oba) uses a static permittivity of 9.8 to 10.2 by axis. Of three sites it is on the one that is lowest at a charge of +1, by 0.01 and 0.08 eV in PBEsol. Its other charges were started only there, and on another site its levels may differ. Of the four sites that Zn has, only three were calculated.", "VASP then ran HSE06 on three of the defect's structures and on the perfect cell, with the atoms held. Those are the states that were stable in r²SCAN or might become so, and the hybrid hasn't tested any other charge. The valence-band top is the perfect cell's highest level, moved by r²SCAN's step from its k-point to the true top, and the gap of 2.1 eV is HSE06's by our DFT code. These values leave out spin–orbit coupling, which narrows the ground state's gap by 0.10 eV.", "As the Fermi level rises through the gap, the defect's charge goes from +1 to 0. (+1/0) is shallow: no deeper state of its electron was found, and a hydrogen-like model with a calculated band mass of 0.17 free-electron masses binds it by roughly 0.023 eV. No negative state was found to be stable in the gap (though the crossing (+1/−1) lies only 0.15 eV inside the conduction band).", "Counting from the valence-band top, the study from r²SCAN's energies, in the same gap, has (+1/0) shallow, about 0.023 eV from the conduction-band bottom by a hydrogen-like model.", "At a charge of +1, it has 2 S at 2.30 Å and 2 Te at 2.58 Å, where Zn had 2 S at 2.37 Å and 2 Te at 2.60 Å.", "In HSE06 some of the charge is in a band at a charge of 0, so that state is left out.", "These further numbers aren't settled. A state at a charge of 0 isn't counted, since some of the charge is in a band. If it is counted, then by HSE06's own states, at +1, 0 and −1, (+1/0) lies 0.48 eV inside the conduction band. The energy of so spread an electron depends on the cell. At its one k-point, the perfect crystal's lowest empty level lies 0.86 eV above the conduction-band bottom, and the electron gains up to 0.11 eV by exchange with itself."], "on_the_method": {"known_error": "Twenty donors' levels were 0.13 eV from measured ones on average, but the eight deeper than 0.1 eV were 0.3 off and the worst 1.2."}}, "run_times": {"this_property": ["Our DFT code, r²SCAN single point (8 atoms, 60 k-points): 5 s on 4 vCPUs (Intel Xeon 6975P-C).", "Our DFT code, HSE06 single point with band energies (8 atoms, 64 k-points, bands at 1 k-point): 79 s on 16 vCPUs (AMD EPYC).", "Our DFT code, r²SCAN single point with band energies (8 atoms, 96 k-points, bands at 4 k-points): 18 s on 4 vCPUs (Intel Xeon Platinum 8488C).", "Our DFT code, r²SCAN DFPT Γ-point phonons, permittivity and Born charges with their ground state (8 atoms, 80 k-points, 640-point k-mesh for the density and further k-points of its own for the field's response): 95 s on 16 vCPUs (AMD EPYC).", "pydefect, finite-size charge corrections, 18 runs: 2 to 3 s each on 4 vCPUs, summing to 41 s.", "Its runs, timed or not, include those on the perfect crystal, and the semilocal search for the defect's structures."]}}